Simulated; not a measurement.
{"material": "amorphous As₂₁Sb₉S₅₆Se₁₄", "family": "chalcogenide glasses", "design": {"Ge": 0, "As": 21, "Sb": 9, "Si": 0, "Ga": 0, "chalcogens": {"S": 80, "Se": 20}}, "nominal_atomic_percent": {"As": 21, "Sb": 9, "S": 56.0, "Se": 14.0}, "method": "One small cell of this glass, which a learned potential quenched from the melt. r²SCAN-D3 in the DFT code relaxed the atoms without spin, in a cell whose volume the potential had set, and HSE06 was run on the result. A gap lies between a cell's highest filled and lowest empty levels at Γ. The gap without tail states leaves about four orbitals per hundred atoms out of each band. The formation energy is from the elements' crystals, with no correction. The quench is many orders of magnitude faster than any real melt's, and the glass has no hydrogen or pores, so a deposited film may be denser or lighter. This composition may crystallise or unmix when it is really melted. In tests r²SCAN-D3 lowered the potential's resting cells by 20 to 75 meV/atom, so the potential's structures are approximate. No glass with Sb and without Ge was compared with measurements. In such selenides this potential has given Sb four Se at 2.72 Å, where measured Ge–Ga–Sb–Se glasses have three at 2.58 Å, so this network may be its artefact.", "check_against_measurements": "None of these values has been checked against measurements.", "atoms_in_the_cell": {"As": 17, "S": 45, "Sb": 7, "Se": 11}, "shows_crystalline_order": false, "formation_energy_ev_per_atom": -0.032, "relaxation": {"converged": true, "steps": 27, "energy_change_ev": -3.469, "largest_force_left_ev_per_angstrom": 0.065}, "structure_from_the_learned_potential": {"cubic_cell_side_angstrom": 13.052, "positions_angstrom": {"As": [[0.666, 10.68, 5.042], [9.284, 4.952, 11.755], [6.439, 8.615, 12.411], [12.001, 1.19, 4.374], [11.548, 6.353, 0.835], [11.928, 9.162, 12.241], [7.519, 2.11, 12.753], [8.901, 10.776, 9.862], [9.65, 6.866, 8.689], [10.973, 3.396, 2.361], [5.847, 12.912, 10.281], [6.34, 1.313, 2.751], [3.348, 7.885, 3.107], [5.48, 4.865, 5.504], [9.129, 10.186, 1.128], [5.963, 5.201, 12.895], [9.044, 3.19, 7.538]], "S": [[0.543, 0.098, 8.92], [9.025, 8.589, 2.808], [7.907, 0.528, 1.315], [11.526, 1.2, 2.154], [11.333, 8.239, 9.127], [2.161, 2.466, 13.047], [9.707, 8.655, 12.578], [10.397, 5.958, 6.682], [9.028, 12.35, 11.45], [2.601, 4.36, 3.808], [6.755, 7.239, 6.696], [4.621, 7.583, 9.272], [9.693, 2.721, 12.268], [4.653, 11.599, 11.773], [4.213, 8.64, 0.115], [7.225, 3.798, 1.162], [2.504, 7.297, 5.153], [0.44, 9.777, 7.093], [11.533, 7.301, 5.63], [12.688, 7.033, 12.071], [6.506, 7.747, 8.653], [10.393, 5.003, 9.778], [12.647, 4.387, 1.169], [12.546, 12.891, 10.641], [5.507, 7.549, 3.559], [3.748, 4.369, 10.57], [7.96, 1.785, 8.923], [5.684, 3.885, 7.47], [3.432, 6.875, 12.724], [1.59, 12.634, 5.87], [11.924, 3.468, 4.416], [0.045, 3.573, 10.501], [12.491, 9.548, 1.406], [6.433, 12.733, 4.355], [9.998, 11.944, 8.249], [7.154, 6.922, 0.668], [4.259, 3.292, 4.223], [1.37, 6.439, 8.832], [6.901, 10.325, 0.735], [2.664, 12.019, 11.567], [12.76, 7.719, 2.269], [4.189, 2.31, 0.289], [11.015, 2.088, 7.551], [11.559, 11.148, 4.797], [2.179, 3.209, 7.516]], "Sb": [[2.532, 11.617, 9.123], [2.218, 2.462, 10.494], [3.562, 5.245, 8.315], [10.198, 0.885, 9.768], [5.82, 9.266, 5.28], [11.04, 9.475, 6.85], [0.127, 4.439, 8.204]], "Se": [[4.339, 0.511, 1.659], [3.103, 5.694, 1.951], [4.878, 11.389, 3.686], [7.672, 4.46, 4.542], [4.225, 0.465, 8.595], [7.09, 4.835, 10.771], [1.37, 0.907, 4.159], [8.516, 9.814, 4.509], [6.662, 11.07, 8.981], [8.151, 2.347, 5.427], [3.328, 8.954, 6.316]]}}, "structure_relaxed_by_dft": {"cubic_cell_side_angstrom": 13.052, "positions_angstrom": {"As": [[0.686, 10.988, 4.842], [9.673, 4.612, 11.791], [5.984, 8.211, 12.541], [11.839, 1.661, 3.934], [12.056, 7.446, 1.509], [11.44, 9.271, 11.878], [7.784, 1.884, 12.897], [8.463, 10.565, 9.475], [9.96, 6.793, 8.734], [11.467, 4.715, 3.197], [4.938, 12.152, 9.591], [6.269, 1.272, 2.711], [3.433, 7.908, 3.479], [5.432, 4.819, 5.349], [8.726, 10.111, 1.037], [6.295, 4.794, 12.981], [9.14, 3.109, 7.474]], "S": [[0.274, 0.127, 9.404], [8.82, 8.833, 2.983], [8.169, 0.473, 1.586], [11.377, 2.781, 2.015], [11.781, 7.946, 8.908], [2.674, 2.503, 0.248], [9.376, 8.516, 12.643], [10.175, 6.143, 6.46], [8.443, 12.119, 11.082], [2.598, 4.326, 3.762], [6.904, 7.528, 6.595], [4.687, 7.313, 9.053], [9.865, 2.23, 11.943], [4.206, 10.397, 10.883], [3.708, 8.301, 0.195], [7.906, 3.761, 1.127], [2.99, 7.119, 5.534], [0.45, 9.981, 6.893], [11.921, 6.909, 5.746], [12.429, 7.333, 12.28], [6.644, 7.5, 8.594], [10.599, 4.766, 9.723], [0.228, 5.676, 2.123], [11.954, 0.14, 10.884], [5.662, 8.154, 3.488], [4.186, 4.089, 10.74], [7.869, 1.725, 8.75], [5.716, 4.031, 7.401], [3.144, 6.393, 0.207], [0.978, 0.105, 5.537], [12.393, 3.648, 4.956], [0.434, 3.679, 10.868], [12.179, 10.442, 0.759], [6.288, 0.237, 4.749], [9.999, 11.573, 8.163], [6.767, 6.736, 0.997], [4.105, 3.125, 4.359], [1.725, 6.395, 8.644], [6.512, 10.134, 0.539], [2.686, 11.534, 11.674], [0.451, 9.177, 1.679], [4.483, 1.509, 0.088], [11.024, 1.866, 7.734], [11.577, 10.805, 4.352], [2.32, 3.102, 7.783]], "Sb": [[1.38, 10.941, 9.594], [2.425, 2.293, 10.786], [3.726, 4.991, 8.603], [9.857, 0.562, 9.554], [5.922, 9.612, 5.424], [11.2, 9.261, 6.388], [0.288, 4.374, 8.495]], "Se": [[4.494, 13.029, 1.725], [3.849, 5.638, 2.339], [4.63, 11.843, 4.676], [7.67, 4.509, 4.539], [3.118, 12.064, 8.009], [7.502, 4.976, 10.879], [1.017, 0.867, 3.461], [8.422, 10.393, 4.452], [6.543, 11.259, 8.033], [8.595, 2.454, 5.129], [3.392, 9.172, 6.26]]}}, "run_times": ["a learned potential's quench at 0.5 K/ps in LAMMPS, 4 melts to a run, 4 runs (400 atoms): 4,564 to 4,635 s each on 4 vCPUs (Intel Xeon).", "a learned potential's quench of 6 small cells in LAMMPS (80 atoms): 272 s on 4 vCPUs (AMD EPYC).", "r²SCAN-D3 relaxation, 6 runs (79 to 81 atoms): 112 to 222 s each on 16 vCPUs (AMD EPYC, Intel Xeon).", "r²SCAN-D3 single point, 6 runs (79 to 81 atoms): 8 to 11 s each on 16 vCPUs (AMD EPYC, Intel Xeon).", "HSE06 single point, 6 runs (79 to 81 atoms): 18 to 44 s each on 16 vCPUs (AMD EPYC, Intel Xeon)."]}